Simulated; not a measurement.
{"formula": "Ca2Au4Ga3Ge", "space_group": "P-4m2", "property": "orbital make-up of the electronic states", "method": {"name": "r²SCAN, with Löwdin's projections of the states", "program": "our DFT code", "known_error": "In our tests on 61 crystals, our DFT code and VASP agreed within 0.05 eV on a centre and 1 point on a share nine times in ten, but another choice of orbitals often changes a share by 10 to 60% of itself, and typically moves a centre by 0.1 eV, or by 0.3 for an early metal's d and 0.7 for a metal's p."}, "notes": ["Our DFT code projects the states on free atoms' orbitals, made orthogonal by Löwdin's method, and our own script averages over energy, so counts and shares are approximate.", "A shell's centre is the mean energy of the middle 80% of its filled states, over all its element's atoms, and its marks are the means around their 10% and 90% points. Its count includes its share of the bonds, so a formally empty shell has one too.", "Energies are from the Fermi level, and states are counted down to −12 eV, or −17 for Ga 4s, Ga 4p, Ge 4s and Ge 4p. A shell may have gaps between its marks, so its centre is a mean and needn't be a level. Weight in a distant band can pull a mark far out, and the centre too.", "Densities of states are of both spins, and are converged to about 5%, except beside narrow peaks and in dips. Those at the Fermi level are averaged over about 0.1 eV, so beside a steep edge they take in its tail.", "The rest of the states lies in shells that aren't named, such as most elements' outer s, or in no orbital, as between the atoms. Most metals' empty p shells aren't projected on, so their neighbours' counts and shares take in part of that weight.", "The empty d shell of Ca is projected on for the shares, and not for the counts.", "The d shell of Ca is wide enough to take in part of the neighbours' states, so its weight at the Fermi level can be too high.", "These states are calculated without spin–orbit coupling, which would split Au 5d."], "values": {"filled_shells": {"Au 5d": {"electrons_per_atom": 9.6, "centre_eV": -5.26, "lower_mark_eV": -6.5, "upper_mark_eV": -3.8}, "Ga 4s": {"electrons_per_atom": 1.5, "centre_eV": -6.55, "lower_mark_eV": -9.2, "upper_mark_eV": -1.5}, "Ga 4p": {"electrons_per_atom": 2.6, "centre_eV": -3.26, "lower_mark_eV": -7.0, "upper_mark_eV": -0.4}, "Ge 4s": {"electrons_per_atom": 1.6, "centre_eV": -8.59, "lower_mark_eV": -10.9, "upper_mark_eV": -2.5}, "Ge 4p": {"electrons_per_atom": 3.1, "centre_eV": -3.49, "lower_mark_eV": -7.3, "upper_mark_eV": -0.6}}, "states_at_the_fermi_level_per_eV_per_atom": 0.37, "mean_states_per_eV_per_atom_in_ranges_from_the_fermi_level": {"−1.5 to 0 eV": 0.38, "−0.3 to 0 eV": 0.36, "0 to 0.3 eV": 0.39, "0 to 1.5 eV": 0.35}, "shares_at_the_fermi_level_percent": {"Ga 4p": 42, "Ca 3d": 19, "Au 5d": 12, "Ge 4p": 9, "Ga 4s": 6, "Ge 4s": 2, "the rest": 11}, "states_at_the_fermi_level_per_eV_per_atom_of_its_element": {"Ca 3d": 0.35, "Au 5d": 0.11, "Ga 4s": 0.072, "Ga 4p": 0.51, "Ge 4s": 0.067, "Ge 4p": 0.32}}, "structure": {"cell": {"a": 4.379, "c": 10.63}, "sites": [["Ca", "2g", 0, 0.5, 0.25], ["Au", "1a", 0, 0, 0], ["Au", "1b", 0.5, 0.5, 0], ["Au", "2g", 0, 0.5, 0.6357], ["Ga", "1c", 0.5, 0.5, 0.5], ["Ga", "2g", 0, 0.5, 0.8708], ["Ge", "1d", 0, 0, 0.5]], "relaxed_in": "r²SCAN", "starting_structure": "a calculated one from the Alexandria database"}, "ground_state": {"method": "r²SCAN", "program": "our DFT code", "energy_above_hull_meV_per_atom": 26, "magnetic_order": "none"}, "notes_on_the_results": {"notes": ["Within 1.5 eV of the Fermi level the density of states, per eV and atom and averaged over about 0.1 eV, is highest (0.43) at +0.30 eV. Within 1.5 eV of the Fermi level it is lowest (0.27) at +1.45 eV."]}, "run_times": {"this_property": ["Our DFT code, r²SCAN single point with density of states, 2 runs (10 atoms, 256 k-points, 1,575-point k-mesh for the density of states): 32 to 34 s each on 16 vCPUs (AMD EPYC).", "Of these, the runs added for the analysis of the shells (methods run: r²SCAN) used 8.5 vCPU-minutes.", "Of these, the runs added for the analysis of the Fermi level (methods run: r²SCAN) used 9.1 vCPU-minutes.", "A calculation may also rest on runs that weren't added for it."]}}